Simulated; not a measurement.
{"material": "amorphous Ti₅₉Zr₂₄Co₁₇", "nominal_atomic_percent": {"Co": 17.0, "Ti": 59.0, "Zr": 24.0}, "how_its_cells_were_made": "The learned potential PET-OMat-S 1.0 cooled 6 melts of about 100 atoms (starting temperature 1500 to 1800 K) at 12 to 14 K/ps, with its pressure corrected to DFT's, to 45% of their starting temperature, and then to 300 K in a few ps. VASP, in r²SCAN at one k-point, with collinear spin from a ferromagnetic start, then relaxed each glass's atoms and volume at 0 K. So fast a quench leaves more disorder than a real glass has, and the composition may really crystallise or unmix.", "cell": "Number 1 of 6. One cell's values scatter about the glass's.", "atoms_in_the_cell": {"Co": 16, "Ti": 57, "Zr": 23}, "structure": {"method": "A learned potential's quench, relaxed in r²SCAN by VASP.", "cubic_cell_side_angstrom": 11.879, "positions_angstrom": {"Co": [[5.29, 6.13, 1.93], [11.56, 6.09, 8.49], [11.14, 10.67, 10.12], [5.65, 2.39, 8.46], [9.19, 7.66, 8.92], [5.65, 2.19, 3.42], [4.48, 9.81, 9.87], [1.85, 3.51, 6.17], [7.11, 10.47, 9.45], [0.57, 2.37, 9.28], [8.43, 4.51, 10.39], [8.89, 1.89, 5.85], [6.85, 9.79, 5.28], [2.4, 11.52, 5.45], [9.64, 2.49, 9.58], [10.78, 5.01, 3.48]], "Ti": [[5.81, 9.67, 7.67], [0.46, 7.26, 3.86], [4.66, 7.74, 6.08], [7.6, 7.65, 1.25], [3.38, 10.53, 0.36], [9.23, 4.24, 5.42], [1.65, 0.78, 0.76], [10.89, 3.29, 7.62], [3.33, 2.36, 9.08], [10.72, 7.75, 1.37], [1.38, 4.54, 3.85], [0.39, 10.26, 0.4], [4.22, 0.42, 2.55], [0.36, 0.6, 3.24], [11.43, 8.22, 10.0], [6.71, 0.3, 4.18], [1.48, 4.52, 8.46], [7.03, 8.14, 10.07], [2.39, 6.15, 5.87], [11.15, 1.13, 10.75], [7.81, 7.84, 6.82], [2.55, 1.85, 4.51], [3.21, 10.49, 7.73], [3.09, 5.36, 1.53], [6.87, 5.43, 0.03], [9.28, 9.89, 8.55], [5.26, 0.14, 9.4], [2.12, 8.84, 5.57], [6.87, 0.88, 1.12], [0.3, 5.53, 1.34], [1.79, 3.23, 11.25], [9.71, 0.27, 4.24], [6.5, 5.58, 5.94], [9.27, 6.67, 11.04], [3.46, 7.23, 3.62], [1.38, 1.25, 7.13], [1.77, 7.95, 1.39], [11.67, 5.39, 6.06], [2.69, 2.8, 2.0], [6.42, 7.67, 4.11], [8.39, 0.45, 10.23], [11.02, 9.83, 3.18], [8.0, 2.9, 8.01], [0.09, 10.93, 5.46], [0.54, 10.29, 8.08], [4.5, 10.44, 5.13], [9.21, 10.01, 5.63], [8.79, 2.76, 0.16], [9.41, 5.19, 1.51], [4.22, 1.47, 11.68], [11.49, 2.52, 5.07], [6.57, 2.65, 10.65], [9.34, 5.53, 7.95], [6.64, 2.92, 5.52], [2.16, 9.14, 10.22], [5.51, 3.32, 1.41], [1.53, 7.61, 8.06]], "Zr": [[2.08, 10.26, 3.05], [4.27, 7.26, 8.82], [4.3, 4.37, 4.23], [8.1, 9.94, 2.75], [4.49, 1.2, 6.52], [6.68, 5.52, 8.79], [9.85, 0.21, 1.27], [11.51, 2.87, 1.76], [5.02, 9.45, 2.56], [4.36, 4.57, 10.74], [8.6, 2.55, 3.04], [4.55, 7.64, 0.09], [9.36, 7.19, 4.19], [9.23, 9.61, 11.5], [1.78, 6.37, 10.8], [4.21, 4.36, 7.33], [7.14, 5.13, 3.17], [1.97, 0.05, 9.94], [10.41, 0.54, 7.6], [11.08, 4.46, 10.55], [10.95, 8.11, 6.69], [6.24, 10.32, 11.84], [7.35, 0.1, 7.04]]}}, "density": {"method": "The volume that VASP's r²SCAN gave after the learned potential's quench.", "known_error": "Against 31 measured amorphous metals it was 3% high on average, and its root-mean-square error in a change was 9%.", "g_per_cm3": 5.72}}